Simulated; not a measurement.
{"formula": "NaMnF3", "space_group": "R3c", "property": "relaxed structure and formation energy", "method": {"name": "r²SCAN+U (U = 1.7 eV on Mn)", "program": "dft", "known_error": "On oxides and halides with a U in our tests, it missed measured formation enthalpies by 0.03 eV per atom and volumes by 1% on average. Its competing phases and elements may have used any of our builds. Put on one zero, their energies agreed within 0.13 meV per atom in nine of ten, but about one magnetic run in fifty ended in another state."}, "notes": ["A learned potential took the relaxation's first steps, and DFT finished it. No distortion of lower symmetry was looked for, except any that an order of spins or orbitals brings, so the crystal may be unstable against one.", "The hull is built from a list of measured and predicted phases of these elements, in the same method. Most of those were relaxed by a learned potential and then loosely by DFT, which in a few left the potential's cell as it was.", "The energies of the metals with a U, and of O₂, F₂ and Cl₂, each have a shift that is fitted to measured formation enthalpies.", "In our tests on fluorides of Cr and Co, the method favoured the metal's higher valence by about 0.2 eV per metal atom, which bears on the energy above the hull.", "The formation energy is relative to bcc Na, Mn's fitted energy and F₂'s fitted energy.", "In our tests on five chlorides and bromides, the gap in r²SCAN with a U was up to 1.5 eV too narrow. We have tested no fluoride, whose gap may be several eV too narrow.", "r²SCAN+U can choose the wrong magnetic order, or give one to a crystal that really has none."], "structure": {"cell": {"a": 5.587, "c": 14.459}, "sites": [["Na", "6a", 0, 0, 0], ["Mn", "6a", 0, 0, 0.2147], ["F", "18b", 0.0593, 0.353, 0.2852]], "relaxed_in": "r²SCAN+U (U = 1.7 eV on Mn)", "before_relaxation": {"source": "a calculated one from the Open Quantum Materials Database", "space_group": "R3c", "cell": {"a": 5.509, "c": 14.062}, "sites": [["Na", "6a", 0, 0, 0], ["Mn", "6a", 0, 0, 0.2184], ["F", "18b", 0.0571, 0.3533, 0.2875]]}}, "values": {"formation_energy_eV_per_atom": -2.97, "energy_above_hull_meV_per_atom": 0, "band_gap_eV": 3.96, "gap_is_direct": false, "least_direct_gap_eV": 4.03, "density_g_per_cm3": 3.44, "volume_Å3_per_atom": 13.03, "magnetic_order": "antiferromagnetic", "kind_of_order_is_decided_in_this_method": true, "net_moment_μB_per_formula_unit": 0.0, "dimensions_of_bonding": 3, "is_polar": true, "nearest_neighbours_Å": {"Mn–F": 2.09, "Na–F": 2.25}, "neighbours": {"Na": "6 F (3 at 2.25 and 3 at 2.38 Å) [NaF₆ octahedron, angles 74 to 111°]", "Mn": "6 F (3 at 2.09 and 3 at 2.16 Å) [MnF₆ octahedron, angles 83 to 98°]", "F": "2 Mn at 2.09 and 2.16 Å and 2 Na at 2.25 and 2.38 Å"}, "shortest_distances_of_other_pairs_Å": {"Na–Mn": 3.1}, "lowest_mixture_of_other_formulas": [{"formula": "Na2MnF4", "space_group": "Pbam", "share_of_atoms": 0.7, "formation_energy_eV_per_atom": -2.972, "structure_is_by_analogy": true}, {"formula": "MnF2", "space_group": "P4_2/mnm", "share_of_atoms": 0.3, "formation_energy_eV_per_atom": -2.953, "structure_is_from": "the Materials Project"}], "energy_above_that_mixture_meV_per_atom": -4}, "measured": ["Measured on NaMnF3 (Pnma): density 3.508 g/cm³ (X-ray density).", "Measured on NaMnF3 (Pnma): density 3.48 g/cm³.", "Measured on NaMnF3 (Pnma): density 3.492 g/cm³ (X-ray density).", "Measured on NaMnF3 (Pnma): volume 12.76 Å³/atom (diffraction)."], "notes_on_the_results": {"notes": ["Through its 6 F, Na shares a face with 1 Mn, edges with 3 Mn, and corners with 6 Na (Na–F–Na 121°) and 3 Mn. Through its 6 F, Mn shares a face with 1 Na, edges with 3 Na, and corners with 3 Na and 6 Mn (Mn–F–Mn 142°).", "Another structure of this formula, a measured one (COD 1527946) in space group Pnma, lies 4 meV per atom below the crystal, which counts as a tie, and its volume is about 3% smaller.", "Occupations of the d shells' natural orbitals, out of 1 for each spin, with U = 1.7 eV on Mn: Mn, majority 1.00 × 3, 0.99 × 2 and minority 0.07 × 2, 0.03, 0.02 × 2.", "The band gap is indirect, from the zone-boundary point k = (0.5, 0, 0.5) to Γ. The least direct gap lies at Γ. Here k is in the reciprocal axes of the conventional cell."]}, "run_times": {"relaxation_and_ground_state": ["The learned potential PET-OMat, first guess at the structure, which DFT may not use (10 atoms): 11 s on 4 vCPUs (AMD EPYC).", "r²SCAN+U single point, 7 runs (spin-polarised): from 6 s (10 atoms, 4×4×4 k-mesh, light settings) to 17 s (10 atoms, 7×7×7 k-mesh) on 4 vCPUs, summing to 77 s.", "r²SCAN+U single point, 2 runs (spin-polarised): 9 s (20 atoms, 32 k-points, light settings) and 9 s (10 atoms, 7×7×7 k-mesh) on 16 vCPUs (Intel Xeon).", "r²SCAN+U relaxation (10 atoms, 4×4×4 k-mesh, spin-polarised, 6 steps): 15 s on 4 vCPUs (Intel Xeon).", "r²SCAN+U single point with band energies, 2 runs (10 atoms, 7×7×7 k-mesh, spin-polarised): 10 s (bands at 89 k-points) and 15 s (bands at 38 k-points) on 16 vCPUs (Intel Xeon).", "Together these used 18 vCPU-minutes."]}}